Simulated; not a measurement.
{"formula": "K3IrF6", "space_group": "P2_1/c", "property": "orbital make-up of the electronic states", "method": {"name": "r²SCAN, with Löwdin's projections of the states", "program": "our DFT code", "known_error": "In our tests on 61 crystals, our DFT code and VASP agreed within 0.05 eV on a centre and 1 point on a share nine times in ten, but another choice of orbitals often changes a share by 10 to 60% of itself, and typically moves a centre by 0.1 eV, or by 0.3 for an early metal's d and 0.7 for a metal's p."}, "notes": ["Our DFT code projects the states on free atoms' orbitals, made orthogonal by Löwdin's method, and our own script averages over energy, so counts and shares are approximate.", "A shell's centre is the mean energy of the middle 80% of its filled states, over all its element's atoms, and its marks are the means around their 10% and 90% points. Its count includes its share of the bonds, so a formally empty shell has one too.", "What a shell has below the lowest energy that is counted, as in the 2s bands of N, O and F, is left out, so its count can be short.", "Energies are from the valence-band top, and states are counted down to −12 eV, or −17 for K 3p. A shell may have gaps between its marks, so its centre is a mean and needn't be a level. Weight in a distant band can pull a mark far out, and the centre too.", "The shares of the highest filled and the lowest empty state are means over any states that are degenerate with them. Those within 0.3 eV can differ, since a flatter band nearby can outweigh that state.", "The rest of the states lies in shells that aren't named, such as most elements' outer s, or in no orbital, as between the atoms. Most metals' empty p shells aren't projected on, so their neighbours' counts and shares take in part of that weight.", "These states are calculated without spin–orbit coupling, which would split Ir 5d.", "The remaining notes are on the crystal's structure and ground state.", "In our tests on compounds of Rh, Ir, Pd, Pt or Au with oxygen or a halogen, the gap in r²SCAN was typically 30 to 50% narrower than HSE06's, which may itself be too wide.", "With spin–orbit coupling a gap in r²SCAN is usually too narrow, so it needn't be nearer the real one than the gap without."], "values": {"filled_shells": {"K 3p": {"electrons_per_atom": 6.0, "centre_eV": -12.98, "lower_mark_eV": -13.1, "upper_mark_eV": -12.8}, "Ir 5d": {"electrons_per_atom": 7.0, "centre_eV": -1.74, "lower_mark_eV": -6.4, "upper_mark_eV": 0.0}, "F 2p": {"electrons_per_atom": 5.6, "centre_eV": -4.83, "lower_mark_eV": -6.4, "upper_mark_eV": -3.6}}, "shares_within_0.3_eV_of_the_valence_band_top_percent": {"Ir 5d": 77, "F 2p": 21, "the rest": 1}, "shares_within_0.3_eV_of_the_conduction_band_bottom_percent": {"Ir 5d": 68, "F 2p": 25, "the rest": 7}, "shares_of_the_highest_filled_state_percent": {"Ir 5d": 77, "F 2p": 22, "the rest": 1}, "shares_of_the_lowest_empty_state_percent": {"Ir 5d": 67, "F 2p": 22, "the rest": 11}}, "structure": {"cell": {"a": 6.076, "b": 6.374, "c": 10.565, "beta": 124.47}, "sites": [["K", "2a", 0, 0, 0], ["K", "4e", 0.2692, 0.0597, 0.7503], ["Ir", "2d", 0.5, 0, 0.5], ["F", "4e", 0.1816, 0.0397, 0.2819], ["F", "4e", 0.277, 0.6759, 0.046], ["F", "4e", 0.3935, 0.2356, 0.0586]], "relaxed_in": "r²SCAN", "starting_structure": "a calculated one from the Alexandria database"}, "ground_state": {"method": "r²SCAN", "program": "our DFT code", "energy_above_hull_meV_per_atom": 13, "magnetic_order": "none"}, "notes_on_the_results": {"notes": ["The highest energy at which K 3p holds most of the states is −12.71 eV, and the next band begins 6.00 eV above that.", "The remaining notes are on the crystal's structure and ground state.", "The crystal lies 13 meV per atom above another structure of this formula, one built by analogy with a form of K₃IrCl₆, in space group P2_1/c too but with its atoms arranged differently."]}, "run_times": {"this_property": ["Our DFT code, r²SCAN single point with density of states (20 atoms, 48 k-points, 567-point k-mesh for the density of states): 54 s on 16 vCPUs (Intel Xeon)."]}}